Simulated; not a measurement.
{"formula": "Ca3Pd4P4", "space_group": "Immm", "property": "optical response and colour of a metal", "method": {"name": "r²SCAN", "program": "dft", "known_error": "In our tests on 21 metals, its reflectance near 633 nm missed the measured one by 4 percentage points in the median, but by 19 to 28 in copper, TiN and AuAl₂, and in an earlier test by 38 in VN."}, "notes": ["The spectrum is that of independent particles, without local fields or spin–orbit coupling. The free electrons' damping isn't calculated, but taken as 0.1 eV. The transitions between bands are smeared by 0.1 eV, and their lifetimes, which would smooth peaks and dips, are left out.", "A reflectance is a flat surface's at normal incidence, and the colour is that of its mirror reflection in daylight. They and ε are means over polarisations. The film is free-standing and has that mean ε, and the sunlight is AM1.5G. The sphere is far smaller than the wavelength, and a value for a range is a mean over photon energy.", "The lowest plasmon is taken as the first energy at which ε₁ rises through zero with an ε₂ under 2, or under 5 if that zero is sharp. The strongest peak of energy loss can lie far higher. Over 8 eV ε₁ often grazes zero, so the plasmon can be many eV wide, and another zero could have counted. Its energy hasn't been tested against measurement."], "values": {"unscreened_plasma_energy_of_free_electrons_eV": 3.75, "least_unscreened_plasma_energy_over_polarisations_eV": 3.36, "polarisation_of_plasmon_and_onset": "along b", "lowest_plasmon_eV": 15.98, "interband_onset_eV": null, "reflectance_percent": {"450 nm": 36, "550 nm": 37, "633 nm": 41, "650 nm": 41}, "permittivity_at_633_nm": {"ε1": 0.09, "ε2": 9.9}, "interband_ε2": {"0.5 eV": 41, "0.75 eV": 31, "1 eV": 15, "1.25 eV": 11, "1.5 eV": 9.4, "2 eV": 9.3, "3 eV": 7.3, "5 eV": 6.3}, "colour_CIELAB": {"L*": 68, "a*": 4, "b*": 2, "C*": 5}, "sunlight_absorbed_by_an_opaque_piece_percent": 52, "daylight_through_a_10_nm_film_percent": 49, "width_of_hyperbolic_range_eV": 0.0, "absorption_of_a_small_sphere_in_water_um2_per_um3": {"400 to 700 nm": 20, "700 to 1350 nm": 12}, "mean_interband_ε2_from_800_to_2500_nm": 20}, "structure": {"cell": {"a": 4.08, "b": 4.094, "c": 24.069}, "sites": [["Ca", "2a", 0, 0, 0], ["Ca", "4j", 0.5, 0, 0.3539], ["Pd", "4i", 0, 0, 0.2492], ["Pd", "4j", 0.5, 0, 0.095], ["P", "4i", 0, 0, 0.453], ["P", "4j", 0.5, 0, 0.192]], "relaxed_in": "r²SCAN", "starting_structure": "a calculated one from the Alexandria database"}, "ground_state": {"method": "r²SCAN", "program": "dft", "energy_above_hull_meV_per_atom": 29, "magnetic_order": "none"}, "notes_on_the_results": {"notes": ["The free electrons' plasma energy is 3.75 eV (3.4 along a, 4.3 along b and 3.5 along c). The plasmon is given for light polarised along b, where the crystal conducts best. That polarisation's ε₁ first rises through zero at 1.41 eV, but with an ε₂ of 6.8 that is too damped to count as a plasmon. The lowest zero that is sharp, or has little loss, is the plasmon at 15.98 eV.", "For light polarised along b, the ε₂ of the transitions between bands is already over 1 at 0.3 eV, the lowest energy that is looked at, so no onset is given. A clear window, in which it stays under 1 just above the plasmon, is looked for only where the plasmon lies under 5 eV.", "At 633 nm, by axis, ε is 4.6 + 3.8i along a, 1.0 + 14i along b and −5.3 + 12i along c. Depending on the polarisation, it reflects 21% along a, 46% along b and 56% along c, a contrast of 36 points by the unrounded values.", "Between 0.5 and 5 eV, a small sphere of it in water absorbs with its most prominent peak at 1.20 eV, where its cross-section for each volume is 17 μm² per μm³ and ε is −2.5 + 3.6i for the polarisation that absorbs most. By 5 eV that cross-section has risen further, to 53. The sphere's plasmon needs ε₁ near −3.5 and a small ε₂.", "From 1.31 eV to 3.10 eV, ε₁ is negative for one polarisation and positive for another. But to count as hyperbolic it has to be larger in size than ε₂ in both, and no such range is 0.05 eV wide. Within that stretch it comes nearest at 1.60 eV, where ε is 3.3 + 4.8i along a, 4.6 + 10i along b and −9.2 + 15i along c.", "The remaining notes are on the crystal's structure and ground state.", "The crystal lies 29 meV per atom above another structure of this formula, one from OQMD in space group Pmmm."]}, "run_times": {"this_property": ["r²SCAN single point with independent-particle optics (11 atoms, 288 k-points, 157 bands, k·p interpolation between the k-points): 5.5 min on 4 vCPUs (Intel Xeon)."]}}